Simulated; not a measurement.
{"reaction": "NbF5 + SiH4 → NbHF4 + SiH3F", "what": "Exchange of F in niobium pentafluoride with SiH4, giving the hydride and SiH3–F, in the gas", "about": "Each species is calculated as one uncharged molecule in vacuum, in its lowest form found, whatever its form in a real solid, liquid or vapour. Molecules are chosen to fill series, and some have never been made.", "series": ["Exchange of F in MF5 with SiH4, giving the hydride and SiH3–F, in the gas", "Exchange of X in NbX5 with SiH4, giving the hydride and SiH3–X, in the gas", "Exchange of F in NbF5 with a co-reactant, in the gas"], "method": {"program": "The DFT code, in Gaussian basis sets, with all electrons and scalar relativity (X2C).", "structures": "Shapes, conformers and spins were searched with the learned potential OrbMol-v2. The lowest few of each spin were then relaxed in PBE0-D3(BJ), which also gave the harmonic vibrations. That used x2c-TZVPPall on C and H, and the energies' basis on other atoms.", "energies": "Single points on those structures, each with a search for lower electronic states, in x2c-TZVPPall (quadruple zeta from K on) with added diffuse functions, and with no counterpoise correction. Open shells are unrestricted, and so is a singlet where that lowers it. Each species has the spin that is lowest in ωB97M-V, which is the main method. ωB97M(2) is a double hybrid.", "CCSD(T)": "On restricted Hartree–Fock orbitals, in x2c-TZVPPall, plus MP2's change on going to x2c-QZVPPall with added diffuse functions. Hf to Hg instead have cc-pwCVTZ-PP and cc-pwCVQZ-PP, with core potentials. The valence is correlated, with any shells just under it, and the rest is frozen. It isn't extrapolated to a complete basis.", "thermal_terms": "An ideal gas at 1 bar, of rigid rotors with PBE0-D3(BJ)'s unscaled harmonic vibrations. The entropy of modes under about 100 cm⁻¹ is damped by Grimme's formula. Only one conformer counts, so entropies and free energies of floppy molecules are rough. All the methods share these terms, and the spin–orbit shift.", "charges_and_bond_orders": "Intrinsic charges and spin populations come from the DFT code's own form of intrinsic atomic orbitals, and bond orders are Wiberg–Mayer indices in similar orbitals.", "spin_orbit_coupling": "Its shift is that of self-consistent two-component PBE0, in a triple-zeta basis with spin–orbit core potentials on heavy atoms. A light degenerate radical has its first-order lowering instead, and a free F, Cl or Br atom has its hydride's shift plus that lowering (an atom's from the DFT code's built-in PBE atom)."}, "check_against_measurements": "This reaction counts as unchecked, as the check had too few cases like it. On 30 measured exchange enthalpies (nearly all the mean, per ligand, of replacing all of a centre's halides, methyls or hydrides with HF or water), ωB97M-V is off by a mean of 5 kJ/mol (11%), and passes the marks that were set beforehand.", "check_of_the_search": "Of 139 random reactions that were searched again, with 2.5 times the effort and other random starts, 0 of 263 species and 2 of 32 saddles came out over 4 kJ/mol lower. The largest fall in a barrier was 41 kJ/mol (13%). The reaction enthalpies moved by a mean of 0.1 kJ/mol (0.04%). That leaves out 1 whose repeat hadn't ended.", "products_less_reactants": {"enthalpy_at_298_K_kJ_per_mol": {"ωB97M-V": 41.4, "PBE0-D3(BJ)": 46.5, "r²SCAN-D4": 54.5, "ωB97M(2)": 46.2, "CCSD(T)": 34.5}, "agreement": "The 5 values agree on its sign. They span 20 kJ/mol, or 48% of ωB97M-V's.", "its_parts_kJ_per_mol": {"ωB97M-V electronic energy": 39.9, "spin–orbit shift": -0.1, "PBE0-D3(BJ) zero-point energy": 3.7, "heating to 298 K": -2.1}, "PBE0-D3(BJ)_entropy_at_298_K_J_per_mol_K": 23, "ωB97M-V_Gibbs_energy_at_1_bar_kJ_per_mol": {"298 K": 34, "500 K": 29, "700 K": 25}, "D3(BJ)_dispersion's_part_of_PBE0's_value_kJ_per_mol": 0.3}, "barrier": {"path": "One step, in the reactant's spin, in which one molecule of silane passes a hydrogen to the centre and takes the ligand, through a four-membered ring. No other mechanism was searched, and one may be faster.", "search": "It's the lowest found in 16 tries with the learned potential OrbMol-v2, refined in PBE0-D3(BJ). It was followed downhill to both sides in PBE0-D3(BJ) too.", "check_against_measurements": "This kind of step is unchecked, as the check had no such case. A check on 9 measured activation energies (of β-hydride elimination from alkyls of B, Al and Ga, and of the decay of SiH4, Si2H6 and GeH4) missed its marks, as only 5 gave a saddle in PBE0. With ωB97M-V added for such saddles, 9 of the same cases give one, and ωB97M-V is off by a mean of 10 kJ/mol (6.3%), and most on Si2H6, whose saddle lies under its products. Its changes between like molecules are 83% off, and too few are clear for a verdict.", "from_the_separate_reactants_to_the_saddle_without_tunnelling": {"enthalpy_at_298_K_kJ_per_mol": {"ωB97M-V": 73.7, "PBE0-D3(BJ)": 72.9, "r²SCAN-D4": 71.0, "ωB97M(2)": 76.5, "CCSD(T)": 72.6}, "agreement": "The 5 values agree on its sign. They span 6 kJ/mol, or 7% of ωB97M-V's.", "its_parts_kJ_per_mol": {"ωB97M-V electronic energy": 69.0, "spin–orbit shift": 0.0, "PBE0-D3(BJ) zero-point energy": 8.3, "heating to 298 K": -3.7}, "PBE0-D3(BJ)_entropy_at_298_K_J_per_mol_K": -134, "ωB97M-V_Gibbs_energy_at_1_bar_kJ_per_mol": {"298 K": 114, "500 K": 142, "700 K": 170}, "D3(BJ)_dispersion's_part_of_PBE0's_value_kJ_per_mol": -10.2}, "saddle_in_PBE0-D3(BJ)": {"imaginary_wavenumber_cm⁻¹": 280, "breaking": [{"bond": "Si–H", "length_Å": 1.692, "order": 0.43}, {"bond": "Nb–F", "length_Å": 2.098, "order": 0.35}], "forming": [{"bond": "Nb–H", "length_Å": 1.885, "order": 0.41}, {"bond": "F–Si", "length_Å": 1.852, "order": 0.32}], "moving_hydrogen's_intrinsic_charge_e": -0.22, "centre's_intrinsic_charge_e": 2.08, "atoms_Å": "Nb 0.000 0.000 0.000; F -0.193 1.506 1.066; F 0.748 0.692 -1.522; F 0.109 -1.821 -0.310; F 2.024 -0.015 0.552; F -1.805 -0.022 -0.330; Si 1.934 -0.660 2.286; H 0.336 -0.673 1.729; H 3.004 0.317 2.598; H 2.382 -2.022 1.944; H 1.194 -0.740 3.587"}}, "rates": {"method": "Transition-state theory for this one path, with no tunnelling or recrossing, for a free precursor molecule in 100 Pa of the co-reactant. It's capped where the step or its reverse would outrun the collisions of hard spheres 5 Å across. It's the forward rate alone, in the high-pressure limit, so a small molecule at a reactor's pressure can be far slower, and a surface far faster. The rates aren't checked against measurements, and an error of 10 kJ/mol changes one 8-fold at 300 °C. The methods share their entropies, whose error can be tenfold too, and isn't in the spread.", "200 °C": {"log10_of_the_rate_per_s": {"ωB97M-V": -5.3, "PBE0-D3(BJ)": -5.2, "r²SCAN-D4": -5.0, "ωB97M(2)": -5.6, "CCSD(T)": -5.1}, "spread_across_methods_in_powers_of_ten": 0.6, "in_ωB97M-V": {"set_by": "the saddle", "ΔH_kJ_per_mol": 74, "log10_of_the_prefactor_of_exp(−ΔH/RT)_per_s": 2.9}}, "300 °C": {"log10_of_the_rate_per_s": {"ωB97M-V": -3.8, "PBE0-D3(BJ)": -3.7, "r²SCAN-D4": -3.6, "ωB97M(2)": -4.1, "CCSD(T)": -3.7}, "spread_across_methods_in_powers_of_ten": 0.5, "in_ωB97M-V": {"set_by": "the saddle", "ΔH_kJ_per_mol": 74, "log10_of_the_prefactor_of_exp(−ΔH/RT)_per_s": 3.0}}, "400 °C": {"log10_of_the_rate_per_s": {"ωB97M-V": -2.8, "PBE0-D3(BJ)": -2.7, "r²SCAN-D4": -2.6, "ωB97M(2)": -3.0, "CCSD(T)": -2.7}, "spread_across_methods_in_powers_of_ten": 0.4, "in_ωB97M-V": {"set_by": "the saddle", "ΔH_kJ_per_mol": 75, "log10_of_the_prefactor_of_exp(−ΔH/RT)_per_s": 3.0}}}, "species": [{"species": "NbF5", "name": "niobium pentafluoride", "formula": "F5Nb", "spin": "singlet", "starts_relaxed": {"by the learned potential": 16, "by DFT, until clearly higher": 3}, "in_PBE0-D3(BJ)": {"bonds_to_the_centre": [{"ligand": "F", "count": 2, "distances_Å": {"Nb–F": 1.863}, "bond_order": 0.81, "relaxed_force_constant_N_per_m": 434, "ligand's_intrinsic_charge_e": -0.47}, {"ligand": "F", "count": 3, "distances_Å": {"Nb–F": 1.83}, "bond_order": 0.88, "relaxed_force_constant_N_per_m": 471, "ligand's_intrinsic_charge_e": -0.42}], "angles_degrees": {"F–Nb–F": [90, 120, 180]}, "centre's_charge_e": {"intrinsic": 2.21, "Bader": 3.12}, "dipole_moment_D": 0.01, "highest_filled_level_eV": -12.27, "orbital_gap_eV": 8.92, "zero_point_energy_kJ_per_mol": 29.9, "entropy_at_298_K_J_per_mol_K": 344, "strongest_harmonic_infrared_bands_[cm⁻¹,km/mol]": [[220, 48], [253, 23], [704, 383], [741, 467]], "atoms_Å": "Nb 0.000 0.000 0.000; F -0.650 0.677 1.609; F 0.649 -0.676 -1.610; F -0.356 -1.701 0.572; F 1.631 0.759 0.338; F -1.276 0.943 -0.912"}}, {"species": "SiH4", "name": "silane", "formula": "H4Si", "smiles": "[SiH4]", "spin": "singlet"}, {"species": "NbHF4", "name": "tetrafluorohydridoniobium", "formula": "HF4Nb", "spin": "singlet", "starts_relaxed": {"by the learned potential": 16, "by DFT, until clearly higher": 3}, "in_PBE0-D3(BJ)": {"bonds_to_the_centre": [{"ligand": "H", "count": 1, "distances_Å": {"Nb–H": 1.73}, "bond_order": 0.87, "relaxed_force_constant_N_per_m": 212, "ligand's_intrinsic_charge_e": -0.17}, {"ligand": "F", "count": 2, "distances_Å": {"Nb–F": 1.858}, "bond_order": 0.84, "relaxed_force_constant_N_per_m": 440, "ligand's_intrinsic_charge_e": -0.46}, {"ligand": "F", "count": 2, "distances_Å": {"Nb–F": 1.833}, "bond_order": 0.87, "relaxed_force_constant_N_per_m": 474, "ligand's_intrinsic_charge_e": -0.43}], "angles_degrees": {"F–Nb–F": [95, 124, 161], "F–Nb–H": [80, 118]}, "centre's_charge_e": {"intrinsic": 1.94, "Bader": 2.86}, "dipole_moment_D": 0.2, "highest_filled_level_eV": -9.83, "orbital_gap_eV": 6.83, "zero_point_energy_kJ_per_mol": 43.4, "entropy_at_298_K_J_per_mol_K": 334, "strongest_harmonic_infrared_bands_[cm⁻¹,km/mol]": [[220, 33], [707, 334], [723, 55], [782, 244], [1921, 139]], "atoms_Å": "Nb 0.000 0.000 0.000; H -1.157 -0.905 -0.913; F 1.139 -1.188 -0.863; F 0.729 1.491 -0.779; F -1.560 0.859 0.530; F 0.415 -0.597 1.683"}}, {"species": "SiH3F", "name": "fluorosilane", "formula": "H3FSi", "spin": "singlet", "starts_relaxed": {"by the learned potential": 16, "by DFT, until clearly higher": 3}, "in_PBE0-D3(BJ)": {"bonds_to_the_centre": [{"ligand": "H", "count": 3, "distances_Å": {"Si–H": 1.481}, "bond_order": 0.93, "relaxed_force_constant_N_per_m": 290, "ligand's_intrinsic_charge_e": -0.15}, {"ligand": "F", "count": 1, "distances_Å": {"Si–F": 1.601}, "bond_order": 0.66, "relaxed_force_constant_N_per_m": 518, "ligand's_intrinsic_charge_e": -0.57}], "angles_degrees": {"F–Si–H": [108], "H–Si–H": [111]}, "centre's_charge_e": {"intrinsic": 1.01, "Bader": 2.88}, "dipole_moment_D": 1.3, "highest_filled_level_eV": -9.79, "orbital_gap_eV": 9.32, "zero_point_energy_kJ_per_mol": 71.4, "entropy_at_298_K_J_per_mol_K": 239, "strongest_harmonic_infrared_bands_[cm⁻¹,km/mol]": [[717, 103], [871, 65], [954, 155], [979, 183], [2250, 287]], "atoms_Å": "Si 0.000 0.000 0.000; H 0.004 1.118 -0.970; H -0.949 0.270 1.104; H 1.362 -0.237 0.529; F -0.480 -1.324 -0.762"}}], "run_times": ["search over shapes, conformers and spins, with the learned potential OrbMol-v2, 4 runs (5 to 6 atoms): 10 to 17 s each on 4 vCPUs (AMD EPYC, Intel Xeon).", "PBE0-D3(BJ) relaxations and vibrations, in the DFT code, 4 runs (5 to 6 atoms): 10 to 213 s each on 4 vCPUs (AMD EPYC).", "single points in four functionals, with PBE0's charges and bond orders, in the DFT code, 4 runs (5 to 6 atoms): 12 to 39 s each on 4 vCPUs (AMD EPYC).", "PBE0 single points without and with spin–orbit coupling, in the DFT code, 5 runs (5 to 11 atoms): 2 to 9 s each on 4 vCPUs (AMD EPYC).", "CCSD(T) in a triple-zeta basis, and MP2 in a quadruple-zeta one, in the DFT code, 2 runs (6 atoms): 26 to 43 s each on 8 vCPUs (AMD EPYC).", "CCSD(T) in a triple-zeta basis, and MP2 in a quadruple-zeta one, in the DFT code, 2 runs (5 atoms): 4 to 5 s each on 4 vCPUs (AMD EPYC).", "search for the saddle point, with the learned potential OrbMol-v2 (11 atoms): 158 s on 4 vCPUs (AMD EPYC).", "PBE0-D3(BJ) saddle search and vibrations, in the DFT code (11 atoms): 236 s on 8 vCPUs (AMD EPYC).", "single points in four functionals, with PBE0's charges and bond orders, in the DFT code (11 atoms): 54 s on 8 vCPUs (AMD EPYC).", "CCSD(T) in a triple-zeta basis, and MP2 in a quadruple-zeta one, in the DFT code (11 atoms): 85 s on 16 vCPUs (AMD EPYC)."]}